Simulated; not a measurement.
{"formula": "RbSbS2", "space_group": "P-1", "property": "point defect", "of": {"defect": "Sn on Sb's site", "site": ["Sb", "2i", 0.2843, 0.9877, 0.5868]}, "method": {"name": "HSE06 supercell at one k-point, with the atoms held where r²SCAN+rVV10 left them after a search in PBEsol, and corrected for its size", "program": "VASP 6.6.1, with our DFT code for the band gap and the permittivities, and pydefect 0.10.1 for the correction", "known_error": "Twenty donors' levels were 0.13 eV from measured ones on average, but the eight deeper than 0.1 eV were 0.3 off and the worst 1.2; it binds localised holes less deeply than our study in r²SCAN, by up to 2 eV in the widest gaps."}, "notes": ["VASP then ran HSE06 on four of the defect's structures and on the perfect cell, with the atoms held. Those are the states that were stable in r²SCAN or might become so, and the hybrid hasn't tested any other charge. The valence-band top is the perfect cell's highest level, moved by r²SCAN's step from its k-point to the true top, and the gap of 2.7 eV is HSE06's by our DFT code. These values leave out spin–orbit coupling, which hardly changes the ground state's gap.", "Only the nearest neighbours are listed, so longer bonds may be left out.", "The remaining notes are on the crystal's structure and ground state.", "A measured crystal that otherwise matches it is reported with a distortion to a lower symmetry, which the calculated one lacks.", "The gap in r²SCAN+rVV10 is typically 20 to 30% too narrow, by our tests."], "caution": "Some of these results are doubtful; see the notes after them.", "structure": {"cell": {"a": 6.45, "b": 6.467, "c": 12.095, "alpha": 101.11, "beta": 99.47, "gamma": 103.97}, "sites": [["Rb", "2i", 0.1702, 0.4361, 0.3466], ["Rb", "2i", 0.2118, 0.8907, 0.0778], ["Sb", "2i", 0.2843, 0.9877, 0.5868], ["Sb", "2i", 0.3051, 0.4161, 0.8463], ["S", "2i", 0.2611, 0.0235, 0.8179], ["S", "2i", 0.2915, 0.3754, 0.6239], ["S", "2i", 0.3056, 0.4226, 0.0922], ["S", "2i", 0.3285, 0.983, 0.3665]], "relaxed_in": "r²SCAN+rVV10", "starting_structure": "a calculated one from the Materials Project"}, "values": {"host_band_gap_eV": 2.69, "stable_charges": [1, -1], "further_charges_may_be_stable": true, "transition_levels": [{"charges": "+1/-1", "above_valence_band_eV": 1.11, "below_conduction_band_eV": 1.59}]}, "ground_state": {"method": "r²SCAN+rVV10", "program": "our DFT code", "energy_above_hull_meV_per_atom": 0, "magnetic_order": "none"}, "notes_on_the_results": {"notes": ["Charges from +1 to −1 were calculated, in a supercell of 48 atoms whose images lie 10.2 Å apart. There, at one mean-value k-point, away from Γ, VASP relaxed ten defect structures with PBEsol, and then, with r²SCAN+rVV10, the best at each charge that the defect held. A relaxation stops, often at its first step in the second functional, once it is predicted to gain under 4 meV more in the first or 8 meV in the second, and that gain is counted. One that runs out of steps may have up to 50 meV left. The size correction (after Kumagai and Oba) uses a static permittivity of 6 to 46 by axis. Of two sites it is on the one that is lowest at a charge of −1, by 0.05 eV in PBEsol. Its other charges were started only there, and on another site its levels may differ.", "As the Fermi level rises through the gap, the defect's charge goes from +1 to −1. (+1/−1) lies 1.11 eV above the valence-band top and 1.59 eV below the conduction-band bottom. It takes more than one electron at once, but there the charge 0 lies 0.02 eV higher, so near that a negative U isn't shown.", "Counting from the valence-band top, the study from r²SCAN+rVV10's energies, in the same gap, has (+1/0) unsettled at 0.78 eV; (0/−1) at 1.25 eV. That study's energy at a charge of 0 isn't plain r²SCAN's, whose self-interaction tends to spread a carrier. The trapped hole's energy is taken from its orbital, as calculated in the same structure without that carrier.", "At a charge of −1, it has 4 S at 2.55 to 2.90 Å, where Sb had 4 S at 2.42 to 2.79 Å. At a charge of +1, it has 4 S at 2.35 to 2.47 Å, where Sb had 4 S at 2.42 to 2.79 Å, and lies 0.8 Å off the site.", "With self-interaction taken out, the study in r²SCAN traps a hole 1.25 eV from the valence-band top, at a charge of 0. Methods can differ by half an eV or more on such a carrier, even on one structure.", "HSE06 often makes so wide a gap too narrow, by a few tenths of an eV or, in the widest, by over 2 eV, so levels may lie further from one edge or both than is given, and one just inside the true gap may be missed.", "The remaining notes are on the crystal's structure and ground state.", "Only estimates put some other structures of this formula higher, so one may still be lower. They rest partly on a stored DFT result in our DFT code's r²SCAN, shifted by a fit to the scale of our DFT code's r²SCAN+rVV10, and partly on a structure that a learned potential relaxed, and DFT didn't."]}, "run_times": {"this_property": ["Our DFT code, r²SCAN single point (16 atoms, 24 k-points): 12 s on 4 vCPUs (AMD EPYC).", "Our DFT code, r²SCAN single point (16 atoms, 100 k-points): 13 s on 16 vCPUs (AMD EPYC).", "Our DFT code, r²SCAN single point with band energies, 3 runs (16 atoms, 24 k-points): from 10 s (bands at 15 k-points) to 16 s (bands at 109 k-points) on 16 vCPUs (AMD EPYC), summing to 38 s.", "Our DFT code, HSE06 single point with band energies (16 atoms, 24 k-points, bands at 4 k-points): 2.9 min on 32 vCPUs (Intel Xeon).", "Our DFT code, r²SCAN single point with band energies (16 atoms, 50 k-points, bands at 4 k-points): 7 s on 16 vCPUs (AMD EPYC).", "Our DFT code, r²SCAN DFPT Γ-point phonons, permittivity and Born charges with their ground state (16 atoms, 40 k-points, further k-points of its own for the field's response): 43 s on 16 vCPUs (AMD EPYC).", "Our DFT code, r²SCAN DFPT Γ-point phonons with their ground state (16 atoms, 160 k-points): 4.2 min on 16 vCPUs (Intel Xeon).", "pydefect, finite-size charge corrections, 18 runs: 2 to 3 s each on 4 vCPUs, summing to 38 s.", "Its runs, timed or not, include those on the perfect crystal, and the semilocal search for the defect's structures."]}}